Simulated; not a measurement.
{"formula": "Li2TeS3", "space_group": "P2_1/c", "property": "Bader charges", "method": {"name": "r²SCAN, with Bader's analysis of the density", "program": "our DFT code", "known_error": "In our tests on over 100 crystals, our DFT code's and VASP's mean charges of an element differed by 0.01 e in the median, and by about 0.3 e at most, in perchlorates, where our DFT code's match a calculation with all the electrons."}, "notes": ["Sites are numbered by element in the order of the structure's list, and are given only where an element's atoms differ by 0.05 e or more.", "A Bader charge is not an oxidation state: in a salt it's usually smaller, and in an alloy it also counts how the atoms share the space.", "Our own script averages the atoms' charges, and gives any maximum of the density on a bond between two like atoms of a non-metal or metalloid to those atoms.", "The values leave out spin–orbit coupling.", "The remaining notes are on the crystal's structure and ground state.", "The gap in r²SCAN is typically 20 to 30% too narrow, by our tests."], "structure": {"cell": {"a": 5.434, "b": 11.554, "c": 7.893, "beta": 91.65}, "sites": [["Li", "4e", 0.2357, 0.0862, 0.37], ["Li", "4e", 0.258, 0.7273, 0.3548], ["Te", "4e", 0.2837, 0.0874, 0.8172], ["S", "4e", 0.2294, 0.2445, 0.6238], ["S", "4e", 0.2561, 0.5718, 0.1303], ["S", "4e", 0.2826, 0.599, 0.6368]], "relaxed_in": "r²SCAN", "starting_structure": "a calculated one from the Materials Project"}, "values": {"mean_charges_e": {"Li": 0.91, "Te": 1.24, "S": -1.02}, "charges_of_unlike_sites_e": {"S1": -1.04, "S2": -1.04, "S3": -0.98}, "mean_basin_volumes_Å3": {"Li": 4.0, "Te": 21.6, "S": 31.4}}, "ground_state": {"method": "r²SCAN", "program": "our DFT code", "energy_above_hull_meV_per_atom": 0, "magnetic_order": "none"}, "run_times": {"this_property": ["Our DFT code, r²SCAN single point with Bader charges (24 atoms, 80 k-points): 12 s on 16 vCPUs (AMD EPYC)."]}}